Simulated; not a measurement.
{"layers_of": "CH3O", "formula": "CH3O", "series": "Only the coverage changes.", "face": "RuAl(110)", "about": "Part of a network of reactions for the thermal atomic layer deposition of RuAl on itself. The slab was cut from the crystal at rev-vdW-DF2's lattice (a = 2.993 Å), and is 6.3 Å thick, with its lowest 50% of atoms held and Al and Ru outermost. In rev-vdW-DF2 its surface energy is 42% above that of the lowest face that was tried, (100), at chemical potentials midway between those of the film's equilibria with its two neighbouring solids. In rev-vdW-DF2's tests of this slab with Cl, CO and an adatom, a finer k-mesh than the energies' moved an energy of adsorption by up to 0.007 eV (0.4%), a wider cell (where the site was the same) by 0.01 eV (0.6%), and more held layers by 0.05 eV (2.7%), where the percentages are of those energies' mean size. The clean slab has no moment in rev-vdW-DF2, but r²SCAN+rVV10 has a magnetic state that is 1 meV an atom lower, which isn't used.", "method": "Plane-wave PAW DFT in our DFT code. rev-vdW-DF2 made the structures and vibrations, from starts that learned potentials proposed, and r²SCAN+rVV10, optB88-vdW and RPBE are single points on those structures. optB88-vdW is close kin to rev-vdW-DF2, so their agreement shows little. RPBE has no dispersion, so it binds large fragments too weakly, to the slab and to each other. A star marks what is adsorbed. Energies are electronic, with no zero-point energy unless they say so. PET-MAD ran with D3 dispersion. The slab is Al32Ru32, with its lowest 32 atoms held, in a cell of 1.01 nm² by 25 Å, with a dipole correction. Its k-mesh is 2×2 shifted for structures and 3×3 for energies, which are extrapolated from a Gaussian smearing of 0.2 eV. Each energy had a search for lower electronic states. rev-vdW-DF2's also tested for a magnet, and the other methods have spin only where it found one. Each layer is the lowest that was found with every copy whole and touching the slab, and with no atom of the slab over about 1.8 Å from its site. It has to repeat with the cell, so an order that doesn't fit is missed. Copies may not come within bonding distance, of about 1.25 single bonds, except by metal, Si or B atoms, or as bare P. Nothing here tests a layer against breaking up, or against a compound of the film.", "known_errors": ["Against 9 binding energies of H, O and small molecules on Ru, Rh and Ir, derived from measurements, the mean absolute error was 0.33 eV (29% of the mean size) in rev-vdW-DF2, 0.49 (43%) in r²SCAN+rVV10, 0.33 (29%) in optB88-vdW and 0.29 (25%) in RPBE. In rev-vdW-DF2, all of them were too strong. RPBE's error is mostly that of NH₃ and two alkanes, which it binds too weakly or not at all. In rev-vdW-DF2, 7 differences between them of over 0.2 eV (0.61 on average) were 25% off, and 100% had the right sign. So rev-vdW-DF2 missed our pass mark (0.2 eV and 25%, with differences under 50% off and 85% right in sign). Trends between faces are barely tested. No measured case had a halogen, a precursor or a large ligand, or was on Mo or a compound.", "Against the 7 densest layers seen in vacuum on Ru and Rh, the mean absolute error was 0.10 of a layer (17% of the mean size) in rev-vdW-DF2, 0.14 (23%) in r²SCAN+rVV10, 0.10 (17%) in optB88-vdW and 0.08 (14%) in RPBE. Ours end where one more molecule binds by under 30 kT, partly at assumed temperatures, and Cl's and Br's were 56% and 31% too dense in rev-vdW-DF2, though slow sticking may limit the measured ones. Against 2 measured falls of binding with coverage on Ru, the mean absolute error was 0.18 eV (41% of the mean size) in rev-vdW-DF2, 0.15 (34%) in r²SCAN+rVV10, 0.18 (40%) in optB88-vdW and 0.07 (16%) in RPBE. So rev-vdW-DF2 met our pass mark (20% in the layers, and 0.2 eV and 50% in the falls). No measured case was of a large ligand, or on Mo or a compound.", "For 42 random fragments and faces, a search twice as long from another seed differed by 0.010 eV a copy on average over 216 counts (4% of their mean change with coverage), and 0.24 at worst, where no atom of the slab had moved by over 0.8 Å. Where one had, it was 0.037 eV a copy on average over 69 counts (11% of their mean change with coverage), and 0.23 at worst.", "In 54 random cases with no spin in the narrower cells, VASP's r²SCAN+rVV10 gave the changes in a copy's mean energy with coverage within 0.011 eV of this program's on average (2.4% of their mean size), and 0.05 eV at worst."], "search": "At each count the learned potential PET-MAD began 64 to 96 relaxations, of ordered and random arrangements and of changes to the lowest. Another learned potential also ranked the lowest, with short anneals. DFT relaxed up to 4 of each count, and a lower one may exist.", "reaction": "CH4(g) + H2O(g) → CH3O* + 1.5 H2(g)", "how_to_read": "A further copy's energy is the mean for those added since the row before. Structures have z from the clean slab's highest atom, and leave out H. Distances between copies leave out H. Only the last listed copy vibrates, with everything else still, and it needn't be a typical one.", "clean_face_in_rev-vdW-DF2": {"sides_Å": [[10.37, 0.0], [-3.46, 9.77]], "repeats_of_its_smallest_cell": 8, "work_function_eV": 4.91, "highest_atoms_Å": "Al 6.91 6.11 -2.12; Al 1.73 6.11 -2.12; Al 5.18 3.67 -2.12; Al 8.64 1.22 -2.12; Al 0.00 3.67 -2.12; Al 3.46 1.22 -2.12; Al 3.46 8.55 -2.12; Al -1.73 8.55 -2.12; Ru 4.32 6.11 -2.13; Ru -0.86 6.11 -2.13; Ru 2.59 3.67 -2.13; Ru 6.05 1.22 -2.13; Ru 7.78 3.67 -2.13; Ru 0.86 1.22 -2.13; Ru 0.86 8.55 -2.13; Ru 6.05 8.55 -2.13; Al 5.18 7.33 0.00; Al 0.00 7.33 0.00; Al 3.46 4.89 0.00; Al 6.91 2.44 0.00; Al -1.72 4.88 0.00; Al 1.73 2.44 0.00; Al 5.18 0.00 0.00; Al 0.00 0.00 0.00; Ru 6.05 4.89 -0.03; Ru 0.87 4.89 -0.03; Ru 4.32 2.44 -0.03; Ru 7.78 0.00 -0.03; Ru -0.86 2.44 -0.03; Ru 2.59 0.00 -0.03; Ru 2.59 7.33 -0.03; Ru -2.59 7.33 -0.03"}, "layers": [{"copies": 1, "per_nm²": 1.0, "each_further_copy_eV": {"rev-vdW-DF2": 0.15, "r²SCAN+rVV10": 0.21, "optB88-vdW": 0.04, "RPBE": 0.98, "range": "0.94 eV, 272% of their mean size (0.17 eV without RPBE)", "signs": "agree"}, "in_rev-vdW-DF2": {"copies_by_their_bonds": {"O to 2 Al and 1 Ru": 1}, "bonds_to_the_slab_Å": {"O–Al": "1.97", "O–Ru": "2.35"}, "mean_bader_charge_e": -0.84, "work_function_eV": 4.4, "largest_move_of_a_slab_atom_Å": 0.17, "the_last_copy's_wavenumbers_cm-1": "73 109 116 217 283 322 950 1122 1138 1404 1433 1438 2939 3025 3026", "structure_Å": "C 2.92 3.44 2.75; O 2.81 3.51 1.31"}}, {"copies": 3, "per_nm²": 3.0, "each_further_copy_eV": {"rev-vdW-DF2": 0.21, "r²SCAN+rVV10": 0.25, "optB88-vdW": 0.08, "RPBE": 1.04, "range": "0.96 eV, 243% of their mean size (0.17 eV without RPBE)", "signs": "agree"}, "mean_of_all_copies_eV": {"rev-vdW-DF2": 0.19, "r²SCAN+rVV10": 0.23, "optB88-vdW": 0.07, "RPBE": 1.02}, "in_rev-vdW-DF2": {"copies_by_their_bonds": {"O to 2 Al and 1 Ru": 3}, "bonds_to_the_slab_Å": {"O–Al": "1.95 to 1.98", "O–Ru": "2.29 to 2.34"}, "to_the_nearest_other_copy_Å": "5.17 to 5.18", "mean_bader_charge_e": -0.87, "work_function_eV": 3.6, "largest_move_of_a_slab_atom_Å": 0.34, "the_last_copy's_wavenumbers_cm-1": "87 114 132 243 284 329 972 1125 1140 1401 1430 1437 2924 3002 3013", "structure_Å": "C 8.15 3.40 2.83; O 8.03 3.49 1.39; C 6.50 8.30 2.79; O 6.34 8.38 1.36; C 2.98 3.33 2.79; O 2.85 3.44 1.36"}}, {"copies": 4, "per_nm²": 3.9, "each_further_copy_eV": {"rev-vdW-DF2": 0.17, "r²SCAN+rVV10": 0.13, "optB88-vdW": 0.04, "RPBE": 1.08, "range": "1.04 eV, 293% of their mean size (0.13 eV without RPBE)", "signs": "agree"}, "mean_of_all_copies_eV": {"rev-vdW-DF2": 0.18, "r²SCAN+rVV10": 0.21, "optB88-vdW": 0.06, "RPBE": 1.03}, "in_rev-vdW-DF2": {"copies_by_their_bonds": {"O to 2 Al and 1 Ru": 3, "O to 2 Al": 1}, "bonds_to_the_slab_Å": {"O–Al": "1.95 to 2.00", "O–Ru": "2.31 to 2.36"}, "to_the_nearest_other_copy_Å": "3.01 to 4.55", "mean_bader_charge_e": -0.86, "work_function_eV": 3.26, "largest_move_of_a_slab_atom_Å": 0.29, "the_last_copy_is_bonded": "O to 2 Al", "the_last_copy's_wavenumbers_cm-1": "63 150 162 214 277 323 954 1113 1137 1398 1432 1434 2929 3001 3013", "structure_Å": "C 8.30 3.47 2.81; O 8.02 3.46 1.40; C 6.48 8.31 2.78; O 6.34 8.39 1.35; C 2.90 3.38 2.77; O 2.76 3.50 1.34; C 5.98 1.03 2.71; O 6.05 1.19 1.28"}}, {"copies": 6, "per_nm²": 5.9, "each_further_copy_eV": {"rev-vdW-DF2": 0.23, "r²SCAN+rVV10": 0.23, "optB88-vdW": 0.08, "RPBE": 1.18, "range": "1.10 eV, 256% of their mean size (0.15 eV without RPBE)", "signs": "agree"}, "mean_of_all_copies_eV": {"rev-vdW-DF2": 0.2, "r²SCAN+rVV10": 0.21, "optB88-vdW": 0.07, "RPBE": 1.08}, "in_rev-vdW-DF2": {"copies_by_their_bonds": {"O to 2 Al and 1 Ru": 4, "O to 2 Al": 2}, "bonds_to_the_slab_Å": {"O–Al": "1.96 to 2.00", "O–Ru": "2.35 to 2.38"}, "to_the_nearest_other_copy_Å": "3.02", "mean_bader_charge_e": -0.86, "work_function_eV": 2.76, "largest_move_of_a_slab_atom_Å": 0.15, "the_last_copy_is_bonded": "O to 2 Al and 1 Ru", "the_last_copy's_wavenumbers_cm-1": "114 168 218 251 280 341 969 1113 1137 1391 1425 1442 2913 2983 2998", "structure_Å": "C 8.20 3.18 2.75; O 8.01 3.51 1.37; C 1.26 8.47 2.80; O 1.00 8.45 1.39; C 5.65 8.64 2.80; O 5.91 8.66 1.39; C -1.40 6.42 2.73; O -1.06 6.23 1.34; C 2.17 4.15 2.75; O 2.36 3.82 1.37; C 1.39 0.91 2.73; O 1.06 1.10 1.34"}}, {"copies": 8, "per_nm²": 7.9, "each_further_copy_eV": {"rev-vdW-DF2": 0.49, "r²SCAN+rVV10": 0.47, "optB88-vdW": 0.34, "RPBE": 1.57, "range": "1.23 eV, 171% of their mean size (0.15 eV without RPBE)", "signs": "agree"}, "mean_of_all_copies_eV": {"rev-vdW-DF2": 0.27, "r²SCAN+rVV10": 0.28, "optB88-vdW": 0.14, "RPBE": 1.2}, "in_rev-vdW-DF2": {"copies_by_their_bonds": {"O to 2 Al": 8}, "bonds_to_the_slab_Å": {"O–Al": "2.00"}, "to_the_nearest_other_copy_Å": "3.03", "mean_bader_charge_e": -0.85, "work_function_eV": 2.35, "largest_move_of_a_slab_atom_Å": 0.1, "the_last_copy's_wavenumbers_cm-1": "130 183 205 256 267 326 969 1107 1131 1387 1424 1438 2906 2974 2991", "structure_Å": "C 5.52 1.60 2.75; O 5.86 1.36 1.38; C 1.40 0.85 2.75; O 1.05 1.09 1.38; C -1.39 6.48 2.75; O -1.05 6.24 1.38; C 4.85 5.73 2.75; O 4.51 5.98 1.38; C 2.06 4.04 2.75; O 2.40 3.80 1.38; C 5.52 8.93 2.75; O 5.86 8.69 1.38; C 1.39 8.18 2.75; O 1.05 8.42 1.38; C 8.31 3.29 2.75; O 7.96 3.53 1.38"}}, {"copies": 9, "per_nm²": 8.9, "each_further_copy_eV": {"rev-vdW-DF2": 1.71, "r²SCAN+rVV10": 1.56, "optB88-vdW": 1.59, "RPBE": 3.14, "range": "1.58 eV, 79% of their mean size (0.15 eV without RPBE)", "signs": "agree"}, "mean_of_all_copies_eV": {"rev-vdW-DF2": 0.43, "r²SCAN+rVV10": 0.42, "optB88-vdW": 0.3, "RPBE": 1.42}, "in_rev-vdW-DF2": {"copies_by_their_bonds": {"O to 2 Al and 1 Ru": 3, "O to 2 Al": 3, "O to 1 Al and 1 Ru": 2, "O to 1 Al and 2 Ru": 1}, "bonds_to_the_slab_Å": {"O–Al": "1.86 to 2.26", "O–Ru": "2.15 to 2.37"}, "to_the_nearest_other_copy_Å": "2.60 to 3.01", "mean_bader_charge_e": -0.81, "work_function_eV": 2.53, "largest_move_of_a_slab_atom_Å": 0.24, "the_last_copy_is_bonded": "O to 1 Al and 2 Ru", "the_last_copy's_wavenumbers_cm-1": "147 221 305 311 330 403 1009 1107 1134 1380 1431 1444 2929 2993 3028", "structure_Å": "C 0.78 9.64 2.81; O 0.76 9.08 1.50; C 7.26 0.96 2.70; O 6.58 1.17 1.47; C 7.58 4.15 2.77; O 7.69 3.88 1.37; C -0.84 6.84 2.72; O -0.92 6.37 1.37; C 1.08 0.83 2.81; O 0.96 1.00 1.39; C 0.79 3.80 2.71; O 1.69 3.70 1.63; C 3.19 6.83 2.68; O 3.84 6.57 1.44; C 6.18 7.92 2.81; O 6.16 8.33 1.43; C 4.38 3.82 2.73; O 4.39 4.04 1.33"}}, {"copies": 10, "per_nm²": 9.9, "mean_of_all_copies_eV": {"rev-vdW-DF2": 0.53, "r²SCAN+rVV10": 0.54, "optB88-vdW": 0.37, "RPBE": 1.51}, "in_rev-vdW-DF2": {"copies_by_their_bonds": {"O to 2 Al and 1 Ru": 4, "O to 1 Al and 1 Ru": 3, "O to 2 Al": 2, "O to 1 Al": 1}, "bonds_to_the_slab_Å": {"O–Al": "1.77 to 2.31", "O–Ru": "2.21 to 2.35"}, "to_the_nearest_other_copy_Å": "2.61 to 3.00", "mean_bader_charge_e": -0.82, "work_function_eV": 2.88, "largest_move_of_a_slab_atom_Å": 1.64, "the_last_copy_is_bonded": "O to 1 Al and 1 Ru", "the_last_copy's_wavenumbers_cm-1": "209 263 282 310 388 404 1014 1104 1119 1408 1436 1444 2877 2966 3033", "structure_Å": "C 0.06 8.42 2.86; O 0.44 8.57 1.49; C 6.17 1.02 2.75; O 6.16 1.12 1.32; C 8.10 3.36 2.72; O 7.89 3.52 1.30; C -2.03 6.26 2.64; O -1.33 6.16 1.39; C 2.99 1.82 2.65; O 2.10 1.50 1.61; C 1.39 4.69 2.98; O 2.15 4.52 1.79; C 3.15 7.28 2.77; O 3.78 6.67 1.63; C 5.98 8.10 2.90; O 6.17 8.17 1.48; C 4.65 4.28 4.45; O 4.80 4.53 3.09; C 10.29 1.17 3.00; O 9.85 1.01 1.67"}}, {"copies": 11, "per_nm²": 10.9, "mean_of_all_copies_eV": {"rev-vdW-DF2": 0.65, "r²SCAN+rVV10": 0.66, "optB88-vdW": 0.48, "RPBE": 1.67}, "in_rev-vdW-DF2": {"copies_by_their_bonds": {"O to 1 Al and 2 Ru": 3, "O to 2 Al and 1 Ru": 3, "O to 1 Al": 3, "O to 2 Al": 2}, "bonds_to_the_slab_Å": {"O–Al": "1.76 to 2.03", "O–Ru": "2.18 to 2.37"}, "to_the_nearest_other_copy_Å": "2.63 to 2.92", "mean_bader_charge_e": -0.81, "work_function_eV": 3.03, "largest_move_of_a_slab_atom_Å": 1.52, "the_last_copy_is_bonded": "O to 2 Al and 1 Ru", "the_last_copy's_wavenumbers_cm-1": "273 284 301 341 396 552 1003 1131 1199 1415 1432 1483 2863 3062 3113", "structure_Å": "C 5.11 5.25 2.86; O 4.95 5.60 1.46; C 5.44 0.64 3.47; O 5.80 0.85 2.10; C 1.92 5.67 2.65; O 2.21 5.74 1.25; C 1.41 0.54 2.80; O 1.31 0.80 1.38; C 8.06 2.01 4.24; O 7.49 2.65 3.14; C 0.16 3.13 2.46; O 0.34 3.27 1.03; C 3.90 8.30 2.34; O 4.06 8.18 0.92; C -3.37 7.75 2.67; O -3.71 8.17 1.34; C 0.07 7.70 4.05; O 0.17 8.00 2.69; C -2.07 5.26 4.16; O -1.70 5.41 2.82; C 3.60 2.63 2.54; O 3.08 3.21 1.34"}}, {"copies": 12, "per_nm²": 11.8, "mean_of_all_copies_eV": {"rev-vdW-DF2": 0.78, "r²SCAN+rVV10": 0.78, "optB88-vdW": 0.62, "RPBE": 1.84}, "in_rev-vdW-DF2": {"copies_by_their_bonds": {"O to 2 Al": 3, "O to 1 Al and 2 Ru": 3, "O to 1 Al": 3, "O to 2 Al and 1 Ru": 3}, "bonds_to_the_slab_Å": {"O–Al": "1.77 to 2.07", "O–Ru": "2.13 to 2.34"}, "to_the_nearest_other_copy_Å": "2.58 to 2.89", "mean_bader_charge_e": -0.8, "work_function_eV": 2.82, "largest_move_of_a_slab_atom_Å": 1.58, "the_last_copy_is_bonded": "O to 1 Al", "the_last_copy's_wavenumbers_cm-1": "172 179 221 252 283 398 1124 1149 1165 1436 1448 1454 2820 2864 2887", "structure_Å": "C 5.56 0.94 2.75; O 5.95 1.11 1.36; C 0.58 3.36 2.79; O 0.90 3.08 1.40; C -1.57 5.82 3.99; O -1.35 5.72 2.61; C 5.88 5.94 2.54; O 5.04 5.86 1.38; C 4.38 3.55 2.85; O 3.57 3.45 1.67; C 4.30 8.53 2.60; O 5.21 8.55 1.50; C -2.38 8.56 2.60; O -2.63 9.05 1.26; C 0.61 8.25 2.72; O 0.89 8.39 1.30; C 7.86 3.07 3.06; O 7.88 3.41 1.66; C 2.24 5.78 2.58; O 2.38 5.67 1.16; C 9.55 0.62 4.33; O 9.64 0.81 2.96; C 2.54 1.35 4.39; O 2.48 1.31 3.00"}}, {"copies": 13, "per_nm²": 12.8, "mean_of_all_copies_eV": {"rev-vdW-DF2": 1.41, "r²SCAN+rVV10": 1.38, "optB88-vdW": 1.28, "RPBE": 2.52}, "in_rev-vdW-DF2": {"copies_by_their_bonds": {"O to 1 Ru": 4, "O to 1 Al and 2 Ru": 3, "O to 2 Al and 1 Ru": 2, "O to 1 Al and 1 Ru": 2, "C to 1 Al; O to 1 Al and 2 Ru": 1, "O to 1 Al": 1}, "bonds_to_the_slab_Å": {"C–Al": "2.51", "O–Al": "1.78 to 2.03", "O–Ru": "2.00 to 2.35"}, "to_the_nearest_other_copy_Å": "2.47 to 2.88", "mean_bader_charge_e": -0.68, "work_function_eV": 3.52, "largest_move_of_a_slab_atom_Å": 0.95, "the_last_copy_is_bonded": "O to 1 Al and 2 Ru", "the_last_copy's_wavenumbers_cm-1": "305 345 389 409 485 540 994 1134 1236 1434 1465 1485 3088 3224 3339", "structure_Å": "C 9.62 2.76 3.64; O 9.68 2.76 2.24; C 2.29 7.55 3.55; O 2.22 7.31 2.18; C 6.67 2.78 2.20; O 6.05 3.27 0.98; C -0.76 5.87 2.64; O -0.56 5.80 1.22; C 2.21 1.80 2.92; O 2.46 1.65 1.52; C 5.37 7.41 2.68; O 5.97 7.28 1.36; C -2.94 9.12 3.82; O -3.06 9.60 2.51; C 4.92 0.71 2.93; O 4.86 0.62 1.53; C 4.57 10.19 3.25; O 4.06 9.68 2.05; C 4.32 4.67 2.94; O 4.41 5.17 1.62; C 1.58 4.53 2.50; O 2.17 4.09 1.27; C 7.16 5.11 4.10; O 7.15 5.28 2.73; C -0.56 8.56 2.24; O -1.01 8.24 0.92"}}], "denser_layers": "The search stopped once further copies bound over 3.5 eV more weakly than a lone one on PET-MAD. ", "lower_structures": ["In rev-vdW-DF2, with 13 in the cell, a start in which one of the slab's atoms left its site ended 8.48 eV a cell lower, so that layer is at best metastable."], "whether_the_methods_agree_on_further_copies": {"margin_eV": 0.05, "on_each_member's_sign": {"agree": 4, "disagree": 0, "too_close_to_tell": 2}, "on_each_pair's_order": {"agree": 9, "disagree": 1, "too_close_to_tell": 5}}, "doubts": ["Some of these results are doubtful; see the notes after them."], "notes_on_the_results": {"doubts": ["With 10, 11, 12, 13 in the cell, atoms of the slab move by up to 1.6 Å, which the listed structures don't show. So those energies include a lifting of atoms or a rebuilding of the face, which wasn't searched for itself. They can lie several eV a cell above the lowest, so no further copy's energy is listed between such a row and the next."]}, "run_times": ["a search for a fragment's layers with the learned potential PET-MAD (134 atoms): 6,328 s on 16 vCPUs (Intel Xeon).", "anneals by molecular dynamics, and relaxations with a learned potential, and not DFT, 10 runs (69 to 129 atoms): 96 to 147 s each on one shared H100.", "relaxations with a learned potential, and not DFT, 10 runs (69 to 129 atoms): 1 to 4 s each on one shared H100.", "rev-vdW-DF2 relaxation of a slab in our DFT code, 41 runs (64 to 129 atoms): 22 to 968 s each on 16 vCPUs (AMD EPYC, Intel Xeon).", "rev-vdW-DF2 single point on a slab in our DFT code, with a search for lower electronic states, 12 runs (64 to 129 atoms): 15 to 695 s each on 16 vCPUs (AMD EPYC, Intel Xeon).", "r²SCAN+rVV10 single point on a slab in our DFT code, with a search for lower electronic states, 11 runs (64 to 129 atoms): 99 to 581 s each on 16 vCPUs (AMD EPYC, Intel Xeon).", "optB88-vdW single point on a slab in our DFT code, with a search for lower electronic states, 11 runs (64 to 129 atoms): 29 to 153 s each on 16 vCPUs (AMD EPYC, Intel Xeon).", "RPBE single point on a slab in our DFT code, with a search for lower electronic states, 11 runs (64 to 129 atoms): 24 to 102 s each on 16 vCPUs (AMD EPYC, Intel Xeon).", "rev-vdW-DF2 force constants of an adsorbate by finite differences in our DFT code, 10 runs (69 to 129 atoms): 280 to 1,196 s each on 16 vCPUs (AMD EPYC, Intel Xeon)."]}